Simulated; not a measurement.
{"material": "amorphous Ge₃₁Se₅₂Te₁₇", "family": "infrared chalcogenide glasses", "design": {"base": "Se", "second": "Te", "second_percent": 17, "third": "Ge", "third_percent": 31, "fourth": null, "fourth_percent": 0}, "nominal_atomic_percent": {"Ge": 31.0, "Se": 52.0, "Te": 17.0}, "method": "One cell of this glass, which learned potentials quenched from the melt and DFT then relaxed. One cell's values scatter about the glass's. The melts were cooled under a load, which was chosen to bring six trial glasses near their measured densities. So fast a quench leaves more disorder than a real glass has, and the composition may really crystallise or unmix. VASP then calculated the cells in r²SCAN+rVV10 at one k-point, without spin. A cell counts as relaxed if no force is over 0.15 eV/Å. A learned potential proposes how the ions follow a strain or a field, and directions in which it slides are pinned. That can leave one cell's modulus a fifth too high. The moduli are Voigt's averages, an upper bound. Neighbours are counted within 0.4 Å of the sum of their covalent radii but not across four-membered rings, and their means are over the atoms. The mean bond length averages each kind of bond's median. The formation energy is from the elements' crystals and molecules, whose runs had their own cutoff and k-meshes, with no correction. The electrons' responses are plain r²SCAN's. The spectrum is of independent electrons on a finer mesh, with the empty bands raised by HSE06's shift. Tauc's line is fitted where α is 100,000 to 400,000 per cm. The index is at 1550 nm, from that spectrum alone. The index leaves out the defects' absorption, below the Tauc gap or under 0.25 eV in r²SCAN. A nearly gapless cell's index can be a fifth from the others'.", "check_against_measurements": {"summary": "Against measurements on chalcogenide films and glasses, this method's mean error, and its root-mean-square error in a change, were: density 3% low and 4% (32 cases, and 1 with no value); Young's modulus 14% low and 20% (32 cases); index 7% high and 11% (18 cases); dielectric constant κ 4% high and 24% (8 cases, and 2 with no value); Tauc gap 22% low and 29% (27 cases). Over amorphous materials of all sorts, they were 1% high and 2% for 50 bond lengths, and 1% high and 13% for 53 coordination numbers. Between like materials the Tauc gap did no better than predicting no change. There were too few cases to judge dielectric constant κ. No formation energy or thermal conductivity was compared.", "properties": {"density": {"bar": "met", "least_change_taken_as_resolved": "10%"}, "Young's modulus": {"bar": "missed, with an error in a change of 20%, against a bar of 13% and 44% for predicting no change", "least_change_taken_as_resolved": "22%"}, "refractive index": {"bar": "missed, with an error in a change of 11%, against a bar of 3.5% and 22% for predicting no change", "least_change_taken_as_resolved": "13%"}, "mean bond length": {"bar": "missed, with an error in a change of 2.7% among films, against a bar of 2% and 22% for predicting no change", "least_change_taken_as_resolved": "4%"}, "mean coordination number": {"bar": "missed, with an error in a change of 13% (15% among films), against a bar of 10% and 69% for predicting no change", "least_change_taken_as_resolved": "17%"}}, "failed": {"Tauc gap, between like materials": "an error in a change of 29%, against a bar of 9% and 24% for predicting no change"}}, "atoms_in_the_cell": {"Ge": 31, "Se": 52, "Te": 17}, "density_g_per_cm3": 4.615, "youngs_modulus_gpa": 20.04, "mean_coordination": 2.64, "mean_bond_length_angstrom": 2.447, "formation_energy_ev_per_atom": -0.134, "static_dielectric_constant": 11.179, "refractive_index": 2.883, "tauc_gap_ev": 1.132, "bulk_modulus_gpa": 15.053, "shear_modulus_gpa": 7.84, "electronic_dielectric_constant": 7.902, "hse06_gap_between_levels_at_gamma_ev": 1.196, "failures": [], "structure_from_the_learned_potential": {"cubic_cell_side_angstrom": 14.556, "positions_angstrom": {"Ge": [[9.001, 2.11, 10.222], [0.325, 3.671, 5.171], [14.082, 1.807, 2.375], [13.138, 9.345, 11.53], [12.747, 14.316, 0.439], [1.809, 9.294, 3.181], [0.966, 3.839, 1.923], [2.118, 1.331, 10.481], [5.487, 1.811, 6.154], [3.732, 0.479, 8.78], [7.375, 3.112, 3.389], [5.577, 7.346, 10.773], [6.072, 11.74, 0.583], [5.165, 10.697, 4.085], [13.452, 10.517, 5.366], [9.558, 3.21, 13.679], [6.505, 0.653, 0.338], [13.38, 7.026, 3.602], [10.68, 12.801, 6.726], [10.656, 8.579, 9.08], [11.802, 12.011, 3.278], [8.941, 6.282, 0.819], [6.425, 8.544, 13.569], [12.171, 5.823, 8.948], [3.709, 11.668, 9.566], [1.645, 2.725, 13.095], [1.131, 10.817, 10.957], [14.16, 3.541, 8.692], [12.884, 1.797, 11.854], [1.051, 7.483, 0.796], [9.111, 1.656, 6.458]], "Se": [[14.206, 11.088, 12.752], [11.67, 9.714, 3.952], [14.163, 5.351, 10.169], [10.28, 6.478, 10.161], [8.629, 3.308, 8.157], [13.003, 5.086, 5.039], [14.228, 1.433, 4.702], [10.586, 6.062, 2.545], [6.785, 9.366, 11.344], [3.366, 10.375, 11.551], [6.065, 3.91, 5.221], [5.362, 6.486, 13.016], [9.563, 2.697, 4.311], [5.915, 1.423, 2.534], [2.961, 7.433, 2.21], [8.376, 8.569, 0.384], [1.46, 3.55, 7.259], [4.786, 9.801, 0.211], [6.84, 11.873, 2.85], [2.567, 3.608, 11.089], [2.178, 4.328, 3.87], [8.991, 9.421, 7.664], [4.702, 13.643, 0.14], [5.937, 1.789, 12.796], [11.058, 10.171, 10.825], [10.15, 5.568, 13.504], [11.663, 12.215, 0.902], [1.493, 12.68, 9.505], [10.954, 3.194, 11.354], [2.787, 3.556, 0.424], [3.635, 0.9, 4.983], [3.02, 11.327, 3.225], [12.555, 11.413, 7.401], [11.13, 0.57, 7.174], [7.264, 0.201, 6.201], [1.927, 0.402, 12.64], [14.051, 5.687, 1.388], [11.956, 3.678, 7.898], [7.541, 3.304, 11.941], [13.226, 7.324, 12.795], [9.972, 13.0, 4.416], [12.353, 7.756, 7.58], [0.098, 9.526, 1.547], [4.308, 10.131, 7.829], [0.458, 14.525, 1.162], [6.933, 5.969, 9.456], [14.207, 1.341, 9.777], [0.052, 9.184, 9.65], [13.906, 3.289, 13.383], [12.35, 14.2, 12.642], [11.813, 1.602, 1.617], [4.855, 2.495, 8.331]], "Te": [[14.273, 12.496, 3.92], [7.047, 4.544, 1.227], [8.108, 11.962, 13.522], [9.11, 14.2, 10.54], [8.888, 11.957, 8.51], [5.761, 8.134, 4.036], [9.232, 6.411, 4.696], [6.414, 7.204, 7.216], [8.42, 8.972, 4.175], [8.849, 14.117, 0.496], [5.786, 11.688, 6.385], [2.417, 14.047, 6.76], [1.241, 7.197, 12.799], [3.213, 7.574, 9.581], [5.432, 13.511, 9.983], [3.84, 6.16, 7.3], [0.745, 8.602, 5.511]]}}, "structure_relaxed_by_dft": {"cubic_cell_side_angstrom": 14.531, "positions_angstrom": {"Ge": [[8.88, 2.193, 10.219], [0.427, 3.55, 5.005], [14.085, 1.575, 2.438], [13.249, 9.386, 11.542], [12.458, 14.074, 0.633], [1.833, 9.331, 3.323], [0.847, 3.635, 1.757], [1.966, 1.214, 10.163], [5.524, 2.122, 6.301], [3.945, 0.556, 8.872], [7.238, 3.177, 3.394], [5.636, 7.376, 10.815], [6.043, 11.943, 0.541], [5.31, 10.722, 4.042], [13.499, 10.439, 5.581], [9.452, 3.362, 13.616], [6.211, 0.904, 0.232], [13.034, 6.462, 3.453], [10.656, 12.725, 6.81], [10.716, 8.481, 9.143], [11.709, 11.73, 3.392], [8.918, 6.427, 0.882], [6.462, 8.65, 13.639], [12.202, 5.687, 9.029], [3.947, 11.709, 9.594], [1.234, 2.501, 12.921], [1.267, 10.904, 10.882], [14.146, 3.426, 8.496], [12.699, 1.436, 11.638], [1.117, 7.483, 0.882], [9.028, 1.639, 6.428]], "Se": [[14.269, 11.24, 12.644], [11.76, 9.46, 4.178], [14.11, 4.988, 10.284], [10.26, 6.357, 10.14], [8.582, 3.337, 8.102], [12.793, 4.137, 4.269], [0.179, 1.186, 4.722], [10.532, 5.812, 2.623], [6.863, 9.382, 11.401], [3.473, 10.466, 11.59], [6.123, 4.163, 5.265], [5.39, 6.585, 13.108], [9.42, 2.659, 4.263], [5.717, 1.552, 2.501], [3.001, 7.473, 2.337], [8.338, 8.726, 0.618], [1.123, 4.503, 7.023], [4.809, 9.937, 0.249], [6.89, 12.034, 2.775], [2.319, 3.445, 11.005], [2.171, 4.296, 3.596], [9.061, 9.384, 7.783], [4.518, 13.743, 0.159], [5.496, 2.296, 12.877], [11.092, 10.04, 10.928], [9.969, 5.793, 13.451], [11.382, 11.952, 1.084], [1.682, 12.56, 9.211], [10.733, 3.218, 11.417], [2.581, 3.239, 0.197], [3.504, 1.511, 5.237], [3.118, 11.347, 3.257], [12.552, 11.413, 7.564], [11.116, 0.556, 6.942], [7.095, 0.291, 6.221], [1.419, 0.211, 12.256], [14.016, 5.638, 1.203], [11.894, 3.663, 7.827], [7.376, 3.392, 11.961], [13.376, 7.332, 12.758], [9.816, 12.592, 4.57], [12.51, 7.676, 7.745], [0.099, 9.487, 1.677], [4.803, 10.133, 7.974], [0.278, 14.226, 1.104], [7.022, 6.043, 9.452], [0.088, 1.132, 8.656], [0.164, 9.206, 9.657], [13.543, 2.975, 13.466], [11.67, 14.108, 12.965], [11.755, 1.321, 2.062], [4.978, 2.654, 8.547]], "Te": [[14.159, 12.377, 4.004], [6.946, 4.772, 1.354], [7.914, 12.26, 13.283], [9.432, 14.254, 10.338], [8.896, 11.979, 8.655], [5.915, 8.178, 3.887], [9.243, 6.328, 4.832], [6.539, 7.278, 7.22], [8.629, 8.93, 4.291], [8.678, 0.177, 14.333], [6.241, 11.516, 6.361], [3.225, 13.942, 6.612], [1.406, 7.228, 12.846], [3.324, 7.638, 9.55], [5.549, 13.611, 10.235], [3.992, 6.193, 7.276], [0.949, 8.725, 5.739]]}}, "run_times": ["melt and quench on a learned NEP in LAMMPS, and an anneal on PET-MAD-S 1.6, 6 runs (100 atoms): 900 to 1,149 s each on 4 vCPUs (AMD EPYC).", "r²SCAN+rVV10 relaxation in VASP, 6 runs (100 atoms): 387 to 1,464 s each on 16 vCPUs (AMD EPYC, Intel Xeon).", "r²SCAN response to a field in VASP, 4 runs (100 atoms): 1,895 to 2,619 s each on 16 vCPUs (AMD EPYC, Intel Xeon).", "r²SCAN+rVV10 force constants in VASP, 4 runs (100 atoms): 375 to 972 s each on 16 vCPUs (AMD EPYC, Intel Xeon).", "r²SCAN+rVV10 elastic constants in VASP, 6 runs (100 atoms): 703 to 1,572 s each on 16 vCPUs (AMD EPYC, Intel Xeon).", "HSE06 levels in VASP, 4 runs (100 atoms): 200 to 372 s each on 16 vCPUs (AMD EPYC, Intel Xeon).", "r²SCAN optical spectrum in VASP, 4 runs (100 atoms): 426 to 1,044 s each on 16 vCPUs (AMD EPYC, Intel Xeon)."]}